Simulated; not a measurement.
{"formula": "TaCoAu", "space_group": "I4mm", "property": "Mössbauer parameters", "of": {"nucleus": "197Au"}, "method": {"name": "r²SCAN", "program": "dft", "known_error": "Those of linear gold(I) were 11 to 38% too small, and those of square-planar gold(III) up to 1.9 mm/s off, most of all where the measured one is near zero. These runs use the DFT code's usual PAW data, as the ground state did."}, "notes": ["The hyperfine field rests on the calculated magnetic order, leaves out its orbital and dipolar parts, which can be as large, and isn't given as a value. It has hardly been tested at this nucleus, and may be several times off.", "Spin–orbit coupling is left out, which can move the gradients at and beside Ta and Au. In our tests it moved some heavy elements' by next to nothing, and Bi's in Bi₂Se₃ by over half.", "The gradients are those of the magnetic state, whose order, uneven filling of the orbitals or slight distortion can give a site a gradient or an asymmetry that the structure's symmetry forbids.", "The line was fitted to shifts from −1.47 to +2.45 mm/s, so one outside that range may be further off.", "The remaining notes are on the crystal's structure and ground state.", "r²SCAN puts the magnetic metals Cr, Fe and Co too low in energy beside many of their compounds, so one that has been made can seem unstable, most of all where that element is among its competing phases.", "r²SCAN can give a metal moments that are too large, or that the real one lacks, and can choose the wrong order."], "caution": "The crystal's structure or ground state is in some doubt; see the notes after the results.", "structure": {"cell": {"a": 3.257, "c": 8.584}, "sites": [["Ta", "2a", 0, 0, 0], ["Co", "2a", 0, 0, 0.3576], ["Au", "2a", 0, 0, 0.6837]], "relaxed_in": "r²SCAN", "starting_structure": "a calculated one from the Alexandria database"}, "values": {"sites": {"Au": {"isomer_shift_mm_per_s": null, "quadrupole_splitting_mm_per_s": -1.31, "Vzz_1e21_V_per_m2": -12.3, "asymmetry": 0.09, "Vzz_axis": "along c (along its bonds to Co and Ta)", "contact_hyperfine_field_T": null}}}, "ground_state": {"method": "r²SCAN", "program": "dft", "energy_above_hull_meV_per_atom": 43, "magnetic_order": "antiferromagnetic"}, "notes_on_the_results": {"notes": ["The parameters are for atoms at rest. Velocities are for the γ ray of 77.3 keV. The splitting has the sign of eQVzz, for the ground level's tabulated quadrupole moment Q of +547 mb (Stone, IAEA, INDC(NDS)-0833, 2021).", "At Au the isomer shift comes out as +4.52 mm/s.", "At Au the calculation gives a contact hyperfine field of size 12.7 T.", "By Löwdin's projections in the DFT code, Au's d orbitals hold 9.49 electrons, and dxy + dx²−y² − (dxz + dyz)/2 − dz² is +0.08, with z along the axis of Vzz. These counts move charge from anions to cations, so they compare only between sites with like neighbours, and to about 0.03 electron. A positive imbalance makes Vzz more positive, but uneven p orbitals, which aren't counted, often outweigh it.", "The isomer shift is against a source in Pt, from the density at the nucleus by a straight line that is fitted to the measured shifts of 12 sites. It misses those by nearly a fifth of their range, so the shift isn't given as a value.", "The remaining notes are on the crystal's structure and ground state.", "In its magnetic order, a distortion strains the crystal by up to 2.1%, which is averaged out in the structure that is given."]}, "run_times": {"this_property": ["r²SCAN single point with electric field gradients (6 atoms, 4,500 k-points, spin-polarised): 91 s on 16 vCPUs (Intel Xeon).", "r²SCAN single point with electric field gradients on a coarser k-mesh as a check (6 atoms, 2,304 k-points, spin-polarised): 98 s on 16 vCPUs (Intel Xeon).", "r²SCAN single point (6 atoms, 972 k-points, spin-polarised): 27 s on 16 vCPUs (AMD EPYC).", "Together these used 58 vCPU-minutes."]}}